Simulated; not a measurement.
{"formula": "PtGeO4", "space_group": "Cmmm", "property": "band gap", "method": {"name": "HSE06, without phonons or spin–orbit coupling, but for the values that name the coupling", "program": "dft", "known_error": "We have no test on such crystals, and in our tests on nine compounds of Pd, Pt or Ir without moments, none an oxide, fluoride or chloride, HSE06 missed the measured gap by 0.3 eV on average, either way."}, "notes": ["The change that spin–orbit coupling makes to the gap is from HSE06 made self-consistent with it.", "Coordinates of k are in the reciprocal axes of the conventional cell.", "The remaining notes are on the crystal's structure and ground state.", "The ground state's two gaps alone don't show whether spin–orbit coupling has inverted the bands."], "caution": "The crystal's structure or ground state is in some doubt; see the notes after the results.", "values": {"band_gap_eV": 1.25, "gap_type": "direct", "valence_top_at": "zone-boundary point k = (0, 1, 0)", "conduction_bottom_at": "zone-boundary point k = (0, 1, 0)", "least_direct_gap_eV": 1.25, "band_gap_with_spin_orbit_eV": 1.55, "least_direct_gap_with_spin_orbit_eV": 1.55}, "structure": {"cell": {"a": 6.326, "b": 6.338, "c": 3.029}, "sites": [["Pt", "2a", 0, 0, 0], ["Ge", "2c", 0.5, 0, 0.5], ["O", "4h", 0.203, 0, 0.5], ["O", "4i", 0, 0.3152, 0]], "relaxed_in": "r²SCAN", "starting_structure": "a calculated one from the Open Quantum Materials Database"}, "ground_state": {"method": "r²SCAN", "program": "dft", "energy_above_hull_meV_per_atom": 41, "band_gap_eV": 0.0, "band_gap_with_spin_orbit_eV": 0.43, "magnetic_order": "none"}, "notes_on_the_results": {"notes": ["The structure was relaxed as a metal's, since r²SCAN leaves it no gap.", "The remaining notes are on the crystal's structure and ground state.", "The ground state's bands, in r²SCAN, touch or overlap only slightly, and that functional can close a real gap."]}, "run_times": {"this_property": ["HSE06 single point with band energies (6 atoms, 216 k-points, bands at 3 k-points): 20 s on 16 vCPUs (Intel Xeon).", "HSE06+SOC single point with band energies (6 atoms, 216 k-points, bands at 1 k-point): 45 s on 16 vCPUs (Intel Xeon).", "Together these used 17 vCPU-minutes."]}}